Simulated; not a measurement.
{"formula": "NaPt2", "space_group": "Fd-3m", "property": "relaxed structure and formation energy", "method": {"name": "r²SCAN", "program": "our DFT code", "known_error": "On alloys and other crystals with few anions or none in our tests, it missed measured formation enthalpies by 0.05 eV per atom and volumes by 1.5% on average. Its competing phases and elements may have used one too. Put on one zero, their energies agreed within 0.13 meV per atom in nine of ten, but about one magnetic run in fifty ended in another state."}, "notes": ["A learned potential took the relaxation's first steps, and DFT finished it. No distortion of lower symmetry was looked for, except any that an order of spins or orbitals brings, so the crystal may be unstable against one.", "The values with spin–orbit coupling rest on a further run, with no atom moved. All the others leave it out. In our tests on six compounds, our DFT code and VASP differed by 0.01 eV per atom on average in the coupling's effect on the formation energy.", "The hull is built from a list of measured and predicted phases of these elements, in the same method. Most of those were relaxed by a learned potential and then loosely by DFT, which in a few left the potential's cell as it was.", "In our tests the cohesive energies of 22 transition metals missed by 0.4 eV per atom on average, and a compound carries its elements' errors in proportion.", "The states at the Fermi level are averaged over about 0.1 eV.", "The formation energy is relative to bcc Na and fcc Pt.", "Our list of phases has no other structure of this formula, so none was compared."], "values": {"formation_energy_eV_per_atom": -0.438, "energy_above_hull_meV_per_atom": 0, "cohesive_energy_eV_per_atom": 4.58, "band_gap_eV": 0.0, "states_at_fermi_level_per_eV_per_atom": 0.35, "unenhanced_sommerfeld_coefficient_mJ_per_K2_per_mol_of_atoms": 0.82, "density_g_per_cm3": 12.98, "volume_Å3_per_atom": 17.62, "magnetic_order": "none", "formation_energy_with_spin_orbit_eV_per_atom": -0.402, "band_gap_with_spin_orbit_eV": 0.0, "states_at_fermi_level_with_spin_orbit_per_eV_per_atom": 0.41, "dimensions_of_bonding": 3, "is_polar": false, "nearest_neighbours_Å": {"Pt–Pt": 2.65, "Na–Pt": 3.11}, "neighbours": {"Na": "12 Pt at 3.11 Å and 4 Na at 3.25 Å", "Pt": "6 Pt at 2.65 Å and 6 Na at 3.11 Å [icosahedron]"}, "lowest_mixture_of_other_formulas": [{"formula": "NaPt", "space_group": "P6_3/mmc", "share_of_atoms": 0.556, "formation_energy_eV_per_atom": -0.33, "structure_is_from": "Alexandria"}, {"formula": "NaPt7", "space_group": "Fm-3m", "share_of_atoms": 0.444, "formation_energy_eV_per_atom": -0.134, "structure_is_by_analogy": true}], "energy_above_that_mixture_meV_per_atom": -195}, "measured": ["Measured at an unlisted temperature: a = 7.482 Å (Acta Crystallographica C 45, 1069, 1989; COD 2020042). The relaxed volume is 0.9% larger.", "Measured: volume 17.45 Å³/atom (diffraction)."], "structure": {"origin_choice": 2, "cell": {"a": 7.505}, "sites": [["Na", "8a", 0.125, 0.125, 0.125], ["Pt", "16d", 0.5, 0.5, 0.5]], "relaxed_in": "r²SCAN", "before_relaxation": {"source": "a measured one from the Crystallography Open Database", "space_group": "Fd-3m", "origin_choice": 2, "cell": {"a": 7.482}, "sites": [["Na", "8a", 0.125, 0.125, 0.125], ["Pt", "16d", 0.5, 0.5, 0.5]]}}, "notes_on_the_results": {"notes": ["The relaxed crystal is itself among the listed phases, one from the Materials Project, and the Materials Project or the COD lists a sample in its space group.", "No lower state came from starting with parallel spins."]}, "run_times": {"relaxation_and_ground_state": ["Our DFT code, r²SCAN single point, 5 runs (6 atoms): from 3 s (7×7×7 k-mesh, light settings) to 5 s (1,024 k-points) on 4 vCPUs (AMD EPYC), summing to 21 s.", "Our DFT code, r²SCAN relaxation (6 atoms, 7×7×7 k-mesh, 5 steps): 7 s on 4 vCPUs (AMD EPYC).", "Our DFT code, r²SCAN single point with band energies (6 atoms, 432 k-points, bands at 83 k-points): 6 s on 4 vCPUs (AMD EPYC).", "Our DFT code, r²SCAN single point with density of states (6 atoms, 6×6×6 k-mesh, 12×12×12 k-mesh for the density of states): 4 s on 4 vCPUs (AMD EPYC).", "Our DFT code, r²SCAN+SOC single point with density of states (6 atoms, 6×6×6 k-mesh, 12×12×12 k-mesh for the density of states): 10 s on 16 vCPUs (AMD EPYC).", "Together these used 5.2 vCPU-minutes."]}}